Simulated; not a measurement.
{"formula": "CsPbMn2Cl8", "space_group": "P-3", "property": "orbital make-up of the electronic states", "method": {"name": "r²SCAN+U+rVV10 (U = 1.7 eV on Mn), with Löwdin's projections of the states", "program": "our DFT code", "known_error": "In our tests on eleven compounds of Cr to Ni, VASP's U, which acts on other orbitals than our DFT code's, gave the d states 1 to 9 points more of the valence edge, in one made the lowest empty state another band's, and moved the d states' centre up by up to 0.4 eV and the anion's p down by up to 0.6 in the five where those were compared, while another choice of orbitals often changes a share by 10 to 60% of itself."}, "notes": ["Our DFT code projects the states on free atoms' orbitals, made orthogonal by Löwdin's method, and our own script averages over energy, so counts and shares are approximate.", "A shell's centre is the mean energy of the middle 80% of its filled states, over all its element's atoms, and its marks are the means around their 10% and 90% points. Its count includes its share of the bonds, so a formally empty shell has one too.", "Energies are from the valence-band top, and states are counted down to −12 eV, or −17 for Cs 5p, Pb 6s, Pb 6p and Cl 3p. A shell may have gaps between its marks, so its centre is a mean and needn't be a level. Weight in a distant band can pull a mark far out, and the centre too.", "The U lowers the filled states of the shell that it acts on and raises the empty ones, so these figures depend on its size.", "The shares of the highest filled and the lowest empty state are means over any states that are degenerate with them. Those within 0.3 eV can differ, since a flatter band nearby can outweigh that state.", "The rest of the states lies in shells that aren't named, such as most elements' outer s, or in no orbital, as between the atoms. Most metals' empty p shells aren't projected on, so their neighbours' counts and shares take in part of that weight.", "The empty d shell of Cs isn't projected on, so the other atoms' shares take in part of that weight.", "These states are calculated without spin–orbit coupling, which would split Cs 5p and Pb 6p.", "The remaining notes are on the crystal's structure and ground state.", "In our tests on five chlorides and bromides, the gap in r²SCAN with a U was up to 1.5 eV too narrow.", "r²SCAN+U+rVV10 can choose the wrong magnetic order, or give one to a crystal that really has none."], "caution": "The crystal's structure or ground state is in some doubt; see the notes after the results.", "structure": {"cell": {"a": 6.492, "c": 9.451}, "sites": [["Cs", "1a", 0, 0, 0], ["Pb", "1b", 0, 0, 0.5], ["Mn", "2d", "1/3", "2/3", 0.2455], ["Cl", "2d", "1/3", "2/3", 0.0041], ["Cl", "6g", -0.0171, 0.3263, 0.3237]], "relaxed_in": "r²SCAN+U+rVV10 (U = 1.7 eV on Mn)", "starting_structure": "a calculated one from the Alexandria database"}, "values": {"filled_shells": {"Cs 5p": {"electrons_per_atom": 6.0, "centre_eV": -6.36, "lower_mark_eV": -6.4, "upper_mark_eV": -6.3}, "Pb 6s": {"electrons_per_atom": 1.8, "centre_eV": -6.5, "lower_mark_eV": -9.6, "upper_mark_eV": -0.5}, "Pb 6p": {"electrons_per_atom": 1.4, "centre_eV": null, "lower_mark_eV": null, "upper_mark_eV": -2.0}, "Mn 3d": {"electrons_per_atom": 5.2, "centre_eV": -2.69, "lower_mark_eV": -4.0, "upper_mark_eV": -0.5}, "Cl 3p": {"electrons_per_atom": 5.5, "centre_eV": -2.03, "lower_mark_eV": -3.8, "upper_mark_eV": -0.5}}, "shares_within_0.3_eV_of_the_valence_band_top_percent": {"Cl 3p": 74, "Mn 3d": 19, "Pb 6s": 5, "the rest": 2}, "shares_within_0.3_eV_of_the_conduction_band_bottom_percent": {"Cl 3p": 68, "Pb 6s": 20, "Mn 3d": 11, "the rest": 2}, "shares_of_the_highest_filled_state_percent": {"Cl 3p": 84, "Mn 3d": 15}, "shares_of_the_lowest_empty_state_percent": {"Cl 3p": 62, "Mn 3d": 17, "Pb 6s": 16, "the rest": 5}, "other_spins_edge_below_the_valence_band_top_eV": 0.23, "other_spins_edge_above_the_conduction_band_bottom_eV": 4.0, "top_and_bottom_have_opposite_spins": false}, "ground_state": {"method": "r²SCAN+U+rVV10", "program": "our DFT code", "energy_above_hull_meV_per_atom": 108, "magnetic_order": "ferromagnetic"}, "notes_on_the_results": {"notes": ["Part of Pb 6p lies far down, among the s bands, which pull its lower mark down to −14.7 eV, and can pull its centre too, which comes out at −5.81 eV, so neither is given as a value.", "The highest energy at which Cs 5p holds most of the states is −6.25 eV, and the next band begins 1.90 eV above that.", "The remaining notes are on the crystal's structure and ground state.", "The electrons with a U may settle in several states, and this is the lowest that a search found in this cell."]}, "run_times": {"this_property": ["Our DFT code, r²SCAN+U+rVV10 single point with density of states (12 atoms, 75 k-points, 600-point k-mesh for the density of states, spin-polarised): 74 s on 16 vCPUs (Intel Xeon)."]}}